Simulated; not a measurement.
{"formula": "PbZnO3", "space_group": "R3c", "property": "electric field gradients and quadrupole couplings", "method": {"name": "r²SCAN", "program": "dft", "known_error": "In our tests on 74 crystals, 83 quadrupole couplings of various elements lay typically 10% from the measured ones, and within 25% four times in five, though small ones can be far off."}, "notes": ["The gradients are for atoms at rest. Vzz is the tensor's principal value of largest size. A coupling is the size of eQVzz/h, for the isotope's tabulated quadrupole moment Q (Stone, IAEA, INDC(NDS)-0833, 2021).", "Spin–orbit coupling is left out, which can move the gradients at and beside Pb. In our tests it moved some heavy elements' by next to nothing, and Bi's in Bi₂Se₃ by over half.", "We haven't compared a gradient at Pb with measurement, so the known error doesn't cover it.", "The remaining notes are on the crystal's structure and ground state.", "The gap of an oxide of Zn, Cd, In or tetravalent Sn in r²SCAN is often half the real one."], "structure": {"cell": {"a": 5.429, "c": 14.352}, "sites": [["Pb", "6a", 0, 0, 0], ["Zn", "6a", 0, 0, 0.218], ["O", "18b", 0.042, 0.3595, 0.2749]], "relaxed_in": "r²SCAN", "starting_structure": "a calculated one from the Materials Project"}, "values": {"sites": {"Pb": {"Vzz_1e21_V_per_m2": 10.3, "asymmetry": 0.0}, "Zn": {"Vzz_1e21_V_per_m2": 3.13, "asymmetry": 0.0, "Vzz_axis": "along c", "isotope": "67Zn", "quadrupole_coupling_size_MHz": 9.22, "highest_NQR_line_MHz": 2.77}, "O": {"Vzz_1e21_V_per_m2": 7.7, "asymmetry": 0.52, "isotope": "17O", "quadrupole_coupling_size_MHz": 4.76, "highest_NQR_line_MHz": 1.36}}}, "ground_state": {"method": "r²SCAN", "program": "dft", "energy_above_hull_meV_per_atom": 12, "magnetic_order": "none"}, "run_times": {"this_property": ["r²SCAN single point with electric field gradients (10 atoms, 7×7×7 k-mesh): 19 s on 4 vCPUs (Intel Xeon)."]}}